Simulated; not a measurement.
{"formula": "K3SbTe3", "space_group": "P2_13", "property": "electronic permittivity and Born charges", "method": {"name": "HSE06 perturbation theory, with the ions held, on the structure from r²SCAN+rVV10", "program": "dft", "known_error": "In our tests of HSE06 on 19 crystals without moments, the electronic permittivity was typically 2% from the measured one, and at worst 35% too low."}, "notes": ["The indices and the reflectance, at normal incidence, hold well below the gap and above the vibrations, and the polarisability is by Clausius and Mossotti's relation.", "Tensors have x along a and y in the plane of a and b, and a Born tensor is that of the atom at its site's listed position, with a row for each direction of the field. An element's sites are numbered in the structure's order.", "The structure's stability wasn't tested in HSE06.", "The values leave out spin–orbit coupling.", "The remaining notes are on the crystal's structure and ground state.", "The gap in r²SCAN+rVV10 is typically 20 to 30% too narrow, by our tests.", "With spin–orbit coupling a gap in r²SCAN+rVV10 is usually too narrow, so it needn't be nearer the real one than the gap without."], "caution": "The crystal's structure or ground state is in some doubt; see the notes after the results.", "values": {"electronic_permittivity": 4.7, "refractive_index": 2.17, "principal_refractive_indices": [2.168, 2.168, 2.168], "birefringence": 0.0, "reflectance_below_the_gap": 0.136, "electronic_polarisability_Å3_per_formula_unit": 36.1, "electronic_permittivity_tensor": [[4.7, 0, 0], [0, 4.7, 0], [0, 0, 4.7]], "born_charges_e": [{"site": "K1", "mean": 1.41, "tensor": [[1.41, -0.09, 0.18], [0.18, 1.41, -0.09], [-0.09, 0.18, 1.41]]}, {"site": "K2", "mean": 1.02, "tensor": [[1.02, 0.05, 0.27], [0.27, 1.02, 0.05], [0.05, 0.27, 1.02]]}, {"site": "K3", "mean": 1.01, "tensor": [[1.01, -0.21, -0.24], [-0.24, 1.01, -0.21], [-0.21, -0.24, 1.01]]}, {"site": "Sb", "mean": 1.58, "tensor": [[1.58, -0.34, -0.42], [-0.42, 1.58, -0.34], [-0.34, -0.42, 1.58]]}, {"site": "Te", "mean": -1.67, "tensor": [[-1.18, -0.1, -0.01], [0.08, -2.48, 0.19], [0.05, 0.59, -1.36]]}]}, "structure": {"cell": {"a": 10.304}, "sites": [["K", "4a", 0.0765, 0.0765, 0.0765], ["K", "4a", 0.3177, 0.3177, 0.3177], ["K", "4a", 0.826, 0.826, 0.826], ["Sb", "4a", 0.5319, 0.5319, 0.5319], ["Te", "12b", -0.0001, 0.2257, 0.3863]], "relaxed_in": "r²SCAN+rVV10", "starting_structure": "a measured one from the Crystallography Open Database"}, "ground_state": {"method": "r²SCAN+rVV10", "program": "dft", "energy_above_hull_meV_per_atom": 0, "magnetic_order": "none"}, "notes_on_the_results": {"notes": ["The remaining notes are on the crystal's structure and ground state.", "The ground state's band edges weren't searched for again with spin–orbit coupling, so its gap with that may be too wide."]}, "run_times": {"this_property": ["HSE06 single point (28 atoms, 4 k-points): 3.8 min on 16 vCPUs (Intel Xeon).", "HSE06 DFPT permittivity and Born charges with their ground state (28 atoms, 4 k-points): 33 min on 16 vCPUs (AMD EPYC).", "HSE06 DFPT permittivity and Born charges with their ground state (28 atoms, 3×3×3 k-mesh): 3.1 h on 32 vCPUs (AMD EPYC).", "r²SCAN DFPT permittivity and Born charges with their ground state, 2 runs (28 atoms): 3.2 min (4 k-points) and 11 min (3×3×3 k-mesh, 4×4×4 k-mesh for the field's response in a reduced basis) on 16 vCPUs.", "Together these used 112 vCPU-hours."]}}